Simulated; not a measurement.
{"formula": "CuMg2Se3", "space_group": "P6_3/mcm", "property": "lattice thermal conductivity", "of": {"temperature_K": 300}, "method": {"name": "harmonic phonons by finite displacements in r²SCAN", "program": "Our DFT code for the forces and phonopy 4.13 for the interpolation, with our own scripts for the force constants and sums", "known_error": "In our tests of r²SCAN, 11 of 136 crystals with a measured structure had an imaginary mode, and in 7 crystals whose lowest mode was at 20i to 73i cm⁻¹, VASP's lay within 9 cm⁻¹ of it."}, "notes": ["The electrons are smeared by 0.15 eV, which weakens any anomaly that comes from the Fermi surface.", "In a metal an imaginary mode can depend on the functional: in our test on a compound without moments, one of about 70i cm⁻¹ in r²SCAN was a real 75 in PBEsol.", "The k-points can move a metal's low modes far: in our tests a denser mesh raised one by half in one metal, and made a large imaginary one real in another."], "structure": {"cell": {"a": 6.561, "c": 6.828}, "sites": [["Cu", "2a", 0, 0, 0.25], ["Mg", "4d", "1/3", "2/3", 0], ["Se", "6g", 0.3506, 0, 0.25]], "relaxed_in": "r²SCAN", "starting_structure": "a calculated one from the Alexandria database"}, "values": {"conductivity_W_per_m_K": null}, "ground_state": {"method": "r²SCAN", "program": "our DFT code", "energy_above_hull_meV_per_atom": 112, "magnetic_order": "none"}, "notes_on_the_results": {"notes": ["No conductivity was calculated, since the Boltzmann equation needs every phonon to be real.", "There are imaginary modes at 1 of the 4 wavevectors that were calculated. The lowest calculated mode is 31i cm⁻¹ at M. It has 69% of its kinetic energy on Se, 16% on Mg and 15% on Cu, and moves the atoms mostly perpendicular to c. So the crystal, as calculated, would distort at 0 K, unless zero-point motion prevents it. Heat can make such a structure stable, which harmonic phonons can't show."]}, "run_times": {"this_property": ["Our DFT code, r²SCAN single point (12 atoms, 384 k-points): 57 s on 4 vCPUs (Intel Xeon).", "Our DFT code, r²SCAN single point, 26 runs: from 19 s (12 atoms, 384 k-points) to 3.5 min (24 atoms, 500 k-points) on 16 vCPUs, summing to 46 min.", "phonopy, phonon spectrum and thermal properties from given force constants (12 atoms): 2 s on 4 vCPUs (AMD EPYC).", "phonopy, phonon density of states from given force constants (12 atoms): 2 s on 4 vCPUs (AMD EPYC).", "Together these used 12 vCPU-hours."]}}